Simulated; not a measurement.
{"formula": "Sc6CrTe2", "space_group": "P-62m", "property": "altermagnetism and spin splitting", "method": {"name": "r²SCAN", "program": "dft", "known_error": "Its classing of a given order agreed with a second analysis for all 137 antiferromagnets in our tests, so it is as sure as the calculated order and structure."}, "notes": ["The values leave out spin–orbit coupling.", "The remaining notes are on the crystal's structure and ground state.", "r²SCAN can give a metal moments that are too large, or that the real one lacks, and can choose the wrong order.", "r²SCAN puts the magnetic metals Cr, Fe and Co too low in energy beside many of their compounds, so this crystal's energy above the hull may be too high."], "structure": {"cell": {"a": 7.7, "c": 3.974}, "sites": [["Sc", "3f", 0.3952, 0, 0], ["Sc", "3g", 0.7607, 0, 0.5], ["Cr", "1a", 0, 0, 0], ["Te", "2d", "1/3", "2/3", 0.5]], "relaxed_in": "r²SCAN", "starting_structure": "a calculated one from the Alexandria database"}, "values": {"is_altermagnet": false, "largest_spin_moment_within_a_sphere_μB": 2.99}, "ground_state": {"method": "r²SCAN", "program": "dft", "energy_above_hull_meV_per_atom": 7, "magnetic_order": "antiferromagnetic"}, "notes_on_the_results": {"notes": ["In the calculated order, spins are opposed in all of the Cr–Cr pairs at 3.97 Å. The real crystal's pattern can be another.", "It isn't an altermagnet, since a translation takes one spin's atoms to the other's, which makes the two spins' bands the same at every k-point. None of the orders that were searched is one."]}}